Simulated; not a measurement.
{"material": "amorphous La₅₈Hf₄₂ oxide", "nominal_atomic_percent": {"Hf": 15.5, "La": 21.4, "O": 63.1}, "how_its_cells_were_made": "The learned potential PET-MAD-S 1.6 cooled 6 melts of about 102 atoms (starting temperature 4300 to 4500 K) at 95 to 99 K/ps, with its pressure corrected to DFT's, to 45% of their starting temperature, and then to 300 K in a few ps. VASP, in r²SCAN+rVV10 without spin, then relaxed each glass's atoms and volume at 0 K. Springs kept the hot anions from pairing. So fast a quench leaves more disorder than a real glass has, and the composition may really crystallise or unmix.", "cell": "Number 3 of 6. One cell's values scatter about the glass's.", "atoms_in_the_cell": {"Hf": 16, "La": 22, "O": 65}, "structure": {"method": "A learned potential's quench, last relaxed in r²SCAN+rVV10 by our DFT code.", "cubic_cell_side_angstrom": 11.45, "positions_angstrom": {"Hf": [[1.93, 4.86, 0.17], [7.89, 1.45, 0.35], [1.86, 3.12, 2.91], [6.31, 7.46, 4.35], [3.24, 8.8, 0.85], [9.45, 10.13, 0.8], [0.62, 4.52, 5.43], [6.12, 0.96, 9.21], [9.35, 1.09, 8.8], [10.19, 4.56, 1.41], [9.3, 5.52, 4.2], [3.83, 5.31, 5.48], [4.3, 6.14, 1.6], [10.89, 6.67, 10.28], [0.52, 7.7, 6.25], [7.08, 2.86, 6.41]], "La": [[6.17, 3.76, 3.09], [6.43, 10.29, 6.63], [0.21, 1.77, 11.26], [2.79, 6.93, 8.95], [6.19, 10.11, 2.06], [7.94, 7.02, 0.92], [2.46, 3.2, 8.5], [5.8, 8.95, 10.16], [0.77, 7.09, 2.77], [0.8, 9.94, 10.46], [9.96, 4.33, 7.97], [3.26, 9.0, 4.88], [3.92, 1.48, 5.25], [3.84, 1.48, 0.47], [6.78, 6.52, 7.49], [2.96, 10.71, 8.16], [0.36, 0.94, 6.15], [9.44, 1.88, 3.56], [6.04, 4.29, 10.51], [9.49, 9.16, 4.5], [0.86, 10.88, 2.85], [9.37, 9.13, 8.61]], "O": [[6.25, 5.46, 1.27], [5.31, 3.79, 5.57], [2.59, 1.33, 7.17], [9.33, 5.3, 11.2], [2.13, 0.36, 10.19], [5.52, 6.56, 9.48], [0.37, 2.35, 4.15], [11.19, 11.16, 0.77], [10.12, 8.53, 10.99], [4.88, 7.11, 5.93], [0.56, 3.18, 6.96], [1.34, 9.12, 1.17], [4.92, 5.86, 3.6], [8.93, 2.08, 7.05], [10.51, 7.03, 4.81], [2.52, 3.72, 4.91], [3.44, 5.11, 7.45], [4.06, 4.6, 0.14], [5.15, 10.69, 8.72], [3.92, 2.5, 2.93], [2.85, 6.8, 0.12], [10.52, 2.62, 9.4], [3.97, 10.6, 1.43], [1.08, 5.35, 9.74], [7.63, 9.26, 0.26], [9.45, 6.66, 8.83], [9.19, 0.15, 10.71], [9.53, 2.5, 1.04], [9.63, 6.35, 2.32], [10.37, 11.39, 4.48], [7.51, 8.15, 2.91], [1.79, 1.41, 1.78], [2.19, 3.03, 10.77], [6.39, 2.61, 1.0], [3.2, 7.78, 2.64], [5.95, 1.43, 7.11], [3.25, 9.06, 10.19], [5.23, 8.0, 0.96], [7.32, 2.14, 4.52], [7.8, 11.26, 8.34], [11.44, 4.84, 3.45], [7.52, 8.33, 5.73], [0.24, 5.85, 6.97], [7.66, 2.19, 9.86], [0.56, 3.62, 1.22], [2.25, 8.54, 7.08], [8.7, 4.06, 2.88], [8.24, 0.07, 1.9], [5.51, 9.37, 4.16], [10.25, 9.25, 2.38], [10.52, 8.99, 6.69], [9.93, 4.21, 5.55], [2.54, 5.02, 2.2], [7.42, 4.33, 7.79], [4.77, 2.38, 9.65], [10.87, 11.29, 8.42], [0.2, 6.06, 0.66], [4.27, 10.69, 6.2], [6.17, 0.22, 11.13], [0.56, 7.98, 9.21], [1.98, 6.3, 5.1], [7.11, 8.64, 8.34], [2.14, 0.03, 4.71], [0.91, 8.85, 4.48], [7.44, 5.77, 4.85]]}}, "density": {"method": "The volume that VASP's r²SCAN+rVV10 gave after the learned potential's quench.", "known_error": "It was 4% from the measured density (root mean square) in 45 oxide glasses and dense films.", "g_per_cm3": 7.69}, "thermal_conductivity": {"method": "Calculated by the harmonic theory of Allen and Feldman, in r²SCAN+rVV10 without spin, by our plane-wave PAW DFT code. That relaxed the cell's atoms again at its volume, to 0.003 eV/Å, and found its force constants by perturbation theory, at 500 eV and Γ. They were interpolated to 4×4×4 wavevectors, with the long-ranged forces of the Born charges. A mode's diffusivity sums its couplings to the others by the heat flux, and we gave that sum's delta function a Gaussian's standard deviation of 0.9 meV, which is four spacings of the lower half of the modes. The modes have Bose–Einstein statistics, and the structure is frozen at every temperature. Anharmonicity, the long free paths of sound waves, any electrons' heat and a film's interfaces are left out.", "known_error": "It usually reads low, and it failed its check on films. For about 55 bulk oxide glasses at room temperature, it gave a median 0.8 of the measured value, and 0.65 to 1.1 for eight in ten. About a quarter of those were measured as diffusivities, which we multiplied by our own heat capacities. For 19 oxide and nitride films the median was 0.8 too, but that range was 0.5 to 1.6, and it predicted the changes between one laboratory's films no better than assuming none. In–Zn and In–Ga–Zn oxides read 0.45 to 0.75, and no oxide of Hf or Zr could be checked. Other temperatures are nearly unchecked, and the cold values can be much lower still, as Si₃N₄'s was at 100 K.", "at_300_k_w_per_m_k": 0.78, "along_x_y_and_z_at_300_k_w_per_m_k": [0.774, 0.81, 0.757], "by_temperature_w_per_m_k": {"100 K": 0.419, "150 K": 0.565, "200 K": 0.667, "250 K": 0.734, "300 K": 0.78, "400 K": 0.834, "500 K": 0.863, "600 K": 0.88}}, "dielectric_response": {"method": "Perturbation theory in r²SCAN+rVV10 by our DFT code, on a shifted 2×2×2 mesh, with the ions' part from the harmonic modes at Γ. One soft mode can dominate that part in a cell.", "known_error": "These weren't themselves checked against measurements. In 356 oxide cells both constants were a median 2% above those of a method in VASP, whose static constant erred by about 25% against measured oxides. That one was 1.6 to 1.8 times too high for five of nine films with much La or Zr, and only 0.4 to 0.6 of the four highest measured constants, those of Nb₂O₅, SrTa₂O₆, LaLuO₃ and a bismuth borate.", "electronic_dielectric_constant": 4.39, "static_dielectric_constant": 24.6, "mean_born_charges_e": {"Hf": 4.82, "La": 4.18, "O": -2.6}}, "run_times": ["r²SCAN+rVV10 relaxation, perturbation theory with a field and Allen–Feldman sums in our DFT code (103 atoms): 1,003 s on 16 vCPUs (AMD EPYC)."]}